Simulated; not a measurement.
{"step": "CH3CCH2* + O* → CH3CCH* + OH*", "face": "W(110)", "about": "Part of a network of reactions for the thermal atomic layer deposition of W on itself. The slab was cut from the crystal at rev-vdW-DF2's lattice (a = 3.172 Å), and is 6.7 Å thick, with its lowest 50% of atoms held. In rev-vdW-DF2's tests of this slab with Cl, CO and an adatom, a finer k-mesh than the energies' moved an energy of adsorption by up to 0.04 eV (2.1%), a wider cell (where the site was the same) by 0.010 eV (0.5%), and more held layers by 0.02 eV (0.8%), where the percentages are of those energies' mean size.", "method": "Plane-wave PAW DFT in our DFT code. rev-vdW-DF2 made the structures and vibrations, from starts that learned potentials proposed, and r²SCAN+rVV10, optB88-vdW and RPBE are single points on those structures. optB88-vdW is close kin to rev-vdW-DF2, so their agreement shows little, and RPBE has no dispersion, so it binds large fragments too weakly. A star marks what is adsorbed. Each fragment is alone in its cell on a clean face, where a film that grows is crowded and rough. Energies are electronic, with no zero-point energy unless they say so. The slab is W64, with its lowest 32 atoms held, in a cell of 1.14 nm² by 22.5 Å, with a dipole correction. Its k-mesh is 3×3 for structures and 3×3 for energies, which are extrapolated from a Gaussian smearing of 0.2 eV. Each energy had a search for lower electronic states. rev-vdW-DF2's also tested for a magnet, and the other methods have spin only where it found one. Wavenumbers are with the slab held still, so by the reduced mass the stretch of a bond to one of its atoms is too low, by up to about half where that atom is much the lighter. Reactants and products are each at their lowest found, and apart, from runs that aren't among those timed here. Atoms count as bonded within 1.22 times the sum of their covalent radii plus 0.1 Å, and hollows of different stacking aren't told apart.", "search": "The learned potential PET-MAD began 18 scans and 40 guesses with the bonds half made, and refined the lowest, which it also tried at 24 other places. Another learned potential climbed from 32 copies of the lowest tops. DFT tried 2 of the lowest paths, and a lower one may exist. Moves between sites and conformers are taken to be faster than the step. One calculator jumped between all these structures, which is the likely cause of any warning on its trajectory's energy.", "known_errors": ["Against 15 barriers of small molecules on Ru, Rh, Ir and NiAl, derived from measurements (three are those of functionals that match molecular beams, one of them RPBE), the mean absolute error was 0.41 eV (46% of the mean size) in rev-vdW-DF2, 0.50 (55%) in r²SCAN+rVV10, 0.35 (39%) in optB88-vdW and 0.16 (18%) in RPBE. On average rev-vdW-DF2 put the 7 from the gas 0.56 eV (77%) too low, the 5 splittings on the surface 0.29 eV (31%) too low and the 3 recombinations 0.28 eV (22%) too high. In rev-vdW-DF2, 29 differences between them of over 0.2 eV (0.87 on average) were 58% off, and 86% had the right sign. So rev-vdW-DF2 missed our pass mark (0.2 eV and 25%, with differences under 50% off and 85% right in sign). RPBE met it. Trends between faces are barely tested. No measured case had a halogen, a precursor or a large ligand, or was on Mo or a silicide.", "A random 162 steps were searched again on PET-MAD alone, about three times as hard and from another seed. In rev-vdW-DF2 its top was over 0.1 eV lower (about 14% of a typical barrier) in 24, and that much higher in 11. Only 10 of the lower ones were converged saddles that lead to the products, and those were at most 0.5 eV lower.", "As a test of the program alone, VASP made r²SCAN+rVV10 single points on the same structures for 1099 steps of smaller fragments without spin. Its barriers differed from our DFT code's by a mean 0.004 eV (0.6% of their mean size), and by at most 0.03."], "outcome": "The top is a saddle that was converged on DFT's forces, with a negative curvature along its mode. DFT relaxations from its two sides gave the structures before and after it. Those could stop at 0.05 eV/Å, so either may be a shelf and no true minimum.", "top_above_the_reactants_eV": {"rev-vdW-DF2": 1.32, "r²SCAN+rVV10": 1.44, "optB88-vdW": 1.34, "RPBE": 1.33, "range": "0.12 eV, 9% of their mean size (0.12 eV without RPBE)"}, "reaction_energy_eV": {"rev-vdW-DF2": -0.08, "r²SCAN+rVV10": -0.16, "optB88-vdW": -0.07, "RPBE": -0.14, "range": "0.09 eV, 80% of their mean size (0.09 eV without RPBE)", "signs": "agree"}, "rates": {"about": "By transition-state theory, at kT/h over the highest in free energy of the top and the two sides, with no tunnelling, diffusion or count of equivalent paths. Where two fragments meet, a constant is per site, and is to be multiplied by both coverages. The adsorbate's atoms vibrate harmonically on a rigid slab, with imaginary modes and those under 50 cm⁻¹ raised to that, which understates the entropy of what is loosely bound.", "°C": [200, 300, 400], "forward": {"rev-vdW-DF2_zero_point_change_to_the_top_eV": -0.11, "rev-vdW-DF2_prefactor_over_the_top_at_300_°C_per_s": "1.4e+13", "log10_rate_constant_per_s": {"rev-vdW-DF2": [0.2, 2.5, 4.1], "r²SCAN+rVV10": [-1.1, 1.4, 3.2], "optB88-vdW": [-0.1, 2.3, 3.9], "RPBE": [0.1, 2.4, 4.0], "range": [1.3, 1.1, 0.9], "range_without_RPBE": [1.3, 1.1, 0.9]}}, "backward": {"rev-vdW-DF2_zero_point_change_to_the_top_eV": -0.15, "rev-vdW-DF2_prefactor_over_the_top_at_300_°C_per_s": "6.2e+12", "log10_rate_constant_per_s": {"rev-vdW-DF2": [-0.5, 1.8, 3.5], "r²SCAN+rVV10": [-2.6, 0.1, 2.0], "optB88-vdW": [-0.7, 1.7, 3.3], "RPBE": [-1.3, 1.2, 2.9], "range": [2.1, 1.7, 1.5], "range_without_RPBE": [2.1, 1.7, 1.5]}}}, "in_rev-vdW-DF2": {"apart": {"CH3CCH2*": "C to 2 W; H to 1 W; C to 3 W; C to 1 W", "O*": "O to 3 W", "CH3CCH*": "C to 3 W (×2)", "OH*": "O to 3 W"}, "along_the_path": {"before": {"eV_against_the_top_on_the_structures_mesh": -0.91, "parting_C1–H2_Å": 1.12, "forming_H2–O9_Å": 2.08, "bonded": "C to 2 W; C to 3 W; C to 1 W; H to 1 W; O to 3 W"}, "top": {"eV_against_the_top_on_the_structures_mesh": 0.0, "parting_C1–H2_Å": 1.47, "forming_H2–O9_Å": 1.25, "bonded": "C to 2 W; C to 3 W; O to 2 W"}, "after": {"eV_against_the_top_on_the_structures_mesh": -1.28, "parting_C1–H2_Å": 3.42, "forming_H2–O9_Å": 0.98, "bonded": "C to 3 W (×2); O to 3 W"}}, "at_the_top": {"bonds_to_the_slab_Å": {"C1–W(s)": [2.22, 2.25], "C4–W(s)": [2.2, 2.27, 2.33], "O9–W(s)": [2.01, 2.09]}, "own_bonds_Å": {"C1–H3": 1.1, "C1–C4": 1.48, "C4–C5": 1.52, "C5–H6": 1.1, "C5–H7": 1.12, "C5–H8": 1.1, "H2–O9": 1.25}, "bader_charge_e": -1.92, "bader_charges_e": {"C1": -0.63, "H2": 0.38, "H3": 0.04, "C4": -0.66, "C5": -0.0, "H6": 0.03, "H7": -0.02, "H8": 0.04, "O9": -1.09}, "work_function_eV": {"clean": 5.02, "with_it": 4.58}, "d_band_centre_of_the_bonded_atoms_when_clean_eV": 0.0, "largest_move_of_a_slab_atom_Å": 0.16, "wavenumbers_cm-1": "1473i 120 144 153 263 275 317 387 419 497 556 613 743 854 963 995 1023 1137 1141 1308 1351 1366 1422 2753 2930 2931 2990", "structure_Å": "C1 0.00 0.00 1.72; H2 1.27 0.73 1.82; H3 -0.10 -0.56 2.66; C4 -0.94 1.13 1.55; C5 -1.71 1.64 2.75; H6 -2.12 0.81 3.34; H7 -2.59 2.29 2.46; H8 -1.07 2.28 3.38; O9 1.86 1.79 1.53; W(s) -1.40 -0.51 0.04; W(s) 1.37 -0.57 0.07; W(s) -2.25 2.10 0.07; W(s) 0.45 2.27 0.06; W(s) 3.23 2.11 0.09"}}, "run_times": ["a search for a fragment's poses with the learned potential PET-MAD (72 atoms): 319 s on 16 vCPUs (Intel Xeon).", "a search for a step's saddles with the learned potential PET-MAD (73 atoms): 1,521 s on 16 vCPUs (Intel Xeon).", "rev-vdW-DF2 search for a saddle and its ends in our DFT code, with the learned potential PET-MAD choosing the steps, 2 runs (73 atoms): 2,383 to 5,643 s each on 16 vCPUs (AMD EPYC, Intel Xeon).", "rev-vdW-DF2 relaxation of a slab in our DFT code (64 atoms): 78 s on 16 vCPUs (Intel Xeon).", "rev-vdW-DF2 single point on a slab in our DFT code, with a search for lower electronic states, 3 runs (64 to 73 atoms): 35 to 907 s each on 16 vCPUs (AMD EPYC, Intel Xeon).", "r²SCAN+rVV10 single point on a slab in our DFT code, with a search for lower electronic states, 2 runs (64 to 73 atoms): 196 to 222 s each on 16 vCPUs (Intel Xeon).", "optB88-vdW single point on a slab in our DFT code, with a search for lower electronic states, 2 runs (64 to 73 atoms): 75 to 88 s each on 16 vCPUs (AMD EPYC).", "RPBE single point on a slab in our DFT code, with a search for lower electronic states, 2 runs (64 to 73 atoms): 36 to 66 s each on 16 vCPUs (AMD EPYC, Intel Xeon).", "searches for saddles and their ends with a learned potential, and not DFT (73 atoms): 19 s on one shared H100.", "rev-vdW-DF2 force constants of an adsorbate by finite differences in our DFT code, 2 runs (73 atoms): 633 to 2,566 s each on 16 vCPUs (AMD EPYC, Intel Xeon)."]}